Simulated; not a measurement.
{"formula": "Y2Au6Si3", "space_group": "P-62m", "property": "band gap", "method": {"name": "HSE06, without phonons or spin–orbit coupling", "program": "dft", "known_error": "In our tests HSE06 closed several narrow gaps, of up to 0.3 eV, and an optical one of 0.75 eV. A zero can also be false where the real crystal has a lower symmetry."}, "values": {"band_gap_eV": 0.0, "band_gap_with_spin_orbit_eV": null}, "structure": {"cell": {"a": 7.532, "c": 4.337}, "sites": [["Y", "2c", "1/3", "2/3", 0], ["Au", "3f", 0.218, 0, 0], ["Au", "3g", 0.6723, 0, 0.5], ["Si", "3g", 0.3551, 0, 0.5]], "relaxed_in": "r²SCAN", "starting_structure": "a calculated one from the Alexandria database"}, "ground_state": {"method": "r²SCAN", "program": "dft", "energy_above_hull_meV_per_atom": 0, "band_gap_eV": 0.0, "band_gap_with_spin_orbit_eV": 0.0, "magnetic_order": "none"}, "notes_on_the_results": {"notes": ["HSE06 with spin–orbit coupling wasn't run, since so plain a metal would have no gap with it either."]}, "run_times": {"this_property": ["HSE06 single point with band energies (11 atoms, 96 k-points, bands at 6 k-points): 66 s on 16 vCPUs (AMD EPYC)."]}}